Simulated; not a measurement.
{"formula": "MnO(SeO4)", "space_group": "C2/c", "property": "magnetic ground state among collinear orders", "method": {"name": "r²SCAN+U (U = 1.7 eV on Mn)", "program": "dft", "known_error": "On oxides and halides with a U in our tests, it told rightly whether a magnet has a net moment or is an antiferromagnet in 158 of 184, missed measured ordered moments by 0.3 μB on average, and gave an order to 10 of 11 that really have none. Its competing phases and elements may have used one too. Put on one zero, their energies agreed within 0.13 meV per atom in nine of ten, but about one magnetic run in fifty ended in another state."}, "notes": ["The moments are spins alone, and a site's is that within a sphere whose radius is about 0.4 of its atom's shortest bond.", "In our tests on oxides, the gap in r²SCAN with a U missed measured ones by 0.5 eV on average, and was about as often too wide as too narrow."], "caution": "Some of these results are doubtful; see the notes after them.", "structure": {"cell": {"a": 6.434, "b": 8.359, "c": 6.822, "beta": 113.72}, "sites": [["Mn", "4a", 0, 0, 0], ["Se", "4e", 0, 0.3172, 0.25], ["O", "4e", 0, 0.9349, 0.25], ["O", "8f", 0.118, 0.2091, 0.1193], ["O", "8f", 0.1895, 0.4323, 0.4322]], "relaxed_in": "r²SCAN+U (U = 1.7 eV on Mn)", "starting_structure": "a calculated one from the Materials Project"}, "values": {"magnetic_order": "antiferromagnetic", "kind_of_order_is_decided_in_this_method": true, "net_moment_μB_per_formula_unit": 0.0, "site_moments_μB": {"Mn": [2.31, -2.31]}, "list_of_orders": [{"order": "the ground state's order (spins opposed in all of the Mn–Mn pairs at 3.42 Å and none at 5.27 Å)", "energy_meV_per_magnetic_atom": -51}, {"order": "spins opposed in all of the Mn–Mn pairs at 3.42 Å and all at 5.27 Å", "energy_meV_per_magnetic_atom": -51}, {"order": "spins opposed in all of the Mn–Mn pairs at 3.42 Å and half at 5.27 Å", "energy_meV_per_magnetic_atom": -50}, {"order": "spins opposed in half of the Mn–Mn pairs at 3.42 Å and none at 5.27 Å", "energy_meV_per_magnetic_atom": -26}, {"order": "parallel spins", "energy_meV_per_magnetic_atom": 0}]}, "ground_state": {"method": "r²SCAN+U", "program": "dft", "energy_above_hull_meV_per_atom": 108}, "notes_on_the_results": {"notes": ["By their coarse meshes of k-points, the list's energies can be several meV off.", "Spins are opposed in all of the Mn–Mn pairs at 3.41 Å. The spins form alternating (001) layers, 3.1 Å apart. The pairs that O bridges at over 140° are Mn–O–Mn at 3.41 Å (145°), all opposed.", "This is the lowest state found from 20 collinear starts. The list's distances and energies, per Mn, are from rougher runs with fewer k-points, on the structure relaxed from parallel spins. With the two compared states relaxed and with the full k-points, this state lies 63 meV per Mn below parallel spins. The list leaves out further states, from −25 up."]}}